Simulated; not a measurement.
{"reaction": "GeEtCl3 → GeHCl3 + C2H4", "what": "β-Hydride elimination from Et in trichloro(ethyl)germane, in the gas", "ligands": {"Et": "ethyl"}, "about": "Each species is calculated as one uncharged molecule in vacuum, in its lowest form found, whatever its form in a real solid, liquid or vapour. Molecules are chosen to fill series, and some have never been made.", "series": ["β-Hydride elimination from Et in MEtCl3, in the gas", "β-Hydride elimination from X in GeCl3X, in the gas", "β-Hydride elimination from Et in GeEtZ3, in the gas"], "method": {"program": "The DFT code, in Gaussian basis sets, with all electrons and scalar relativity (X2C).", "structures": "Shapes, conformers and spins were searched with the learned potential OrbMol-v2. The lowest few of each spin were then relaxed in PBE0-D3(BJ), which also gave the harmonic vibrations. That used x2c-TZVPPall on C and H, and the energies' basis on other atoms.", "energies": "Single points on those structures, each with a search for lower electronic states, in x2c-TZVPPall (quadruple zeta from K on) with added diffuse functions, and with no counterpoise correction. Open shells are unrestricted, and so is a singlet where that lowers it. Each species has the spin that is lowest in ωB97M-V, which is the main method. ωB97M(2) is a double hybrid.", "CCSD(T)": "On restricted Hartree–Fock orbitals, in x2c-TZVPPall, plus MP2's change on going to x2c-QZVPPall with added diffuse functions. Hf to Hg instead have cc-pwCVTZ-PP and cc-pwCVQZ-PP, with core potentials. The valence is correlated, with any shells just under it, and the rest is frozen. It isn't extrapolated to a complete basis.", "thermal_terms": "An ideal gas at 1 bar, of rigid rotors with PBE0-D3(BJ)'s unscaled harmonic vibrations. The entropy of modes under about 100 cm⁻¹ is damped by Grimme's formula. Only one conformer counts, so entropies and free energies of floppy molecules are rough. All the methods share these terms, and the spin–orbit shift.", "charges_and_bond_orders": "Intrinsic charges and spin populations come from the DFT code's own form of intrinsic atomic orbitals, and bond orders are Wiberg–Mayer indices in similar orbitals.", "spin_orbit_coupling": "Only degenerate radicals' first-order lowering is counted, from their PBE0 orbitals, or for a free atom from the DFT code's built-in PBE atom."}, "check_against_measurements": "This kind of step is unchecked, as the check had no such case. On 16 measured enthalpies of reductive elimination (of H2, CH4, SiH4 or a halogen, mostly from groups 13 and 14), ωB97M-V is off by a mean of 11 kJ/mol (3.7%), and passes the marks that were set beforehand.", "check_of_the_search": "Of 139 random reactions that were searched again, with 2.5 times the effort and other random starts, 0 of 263 species and 2 of 32 saddles came out over 4 kJ/mol lower. The largest fall in a barrier was 41 kJ/mol (13%). The reaction enthalpies moved by a mean of 0.1 kJ/mol (0.04%). That leaves out 1 whose repeat hadn't ended.", "products_less_reactants": {"enthalpy_at_298_K_kJ_per_mol": {"ωB97M-V": 143.1, "PBE0-D3(BJ)": 156.8, "r²SCAN-D4": 148.9, "ωB97M(2)": 145.6, "CCSD(T)": 141.1}, "agreement": "The 5 values agree on its sign. They span 16 kJ/mol, or 11% of ωB97M-V's.", "its_parts_kJ_per_mol": {"ωB97M-V electronic energy": 159.2, "spin–orbit shift": 0.0, "PBE0-D3(BJ) zero-point energy": -17.6, "heating to 298 K": 1.5}, "PBE0-D3(BJ)_entropy_at_298_K_J_per_mol_K": 146, "ωB97M-V_Gibbs_energy_at_1_bar_kJ_per_mol": {"298 K": 100, "500 K": 69, "700 K": 38}, "D3(BJ)_dispersion's_part_of_PBE0's_value_kJ_per_mol": 11.7}, "barrier": {"path": "One step, in the reactant's spin, in which a hydrogen moves from the ligand's β carbon to the centre, through a four-membered ring. No other mechanism was searched, and one may be faster.", "search": "It's the lowest found in 16 tries with the learned potential OrbMol-v2, refined in PBE0-D3(BJ). It was followed downhill to both sides in PBE0-D3(BJ) too.", "check_against_measurements": "This reaction counts as unchecked, as the check had too few cases like it. A check on 9 measured activation energies (of β-hydride elimination from alkyls of B, Al and Ga, and of the decay of SiH4, Si2H6 and GeH4) missed its marks, as only 5 gave a saddle in PBE0. With ωB97M-V added for such saddles, 9 of the same cases give one, and ωB97M-V is off by a mean of 10 kJ/mol (6.3%), and most on Si2H6, whose saddle lies under its products. Its changes between like molecules are 83% off, and too few are clear for a verdict.", "from_the_separate_reactants_to_the_saddle_without_tunnelling": {"enthalpy_at_298_K_kJ_per_mol": {"ωB97M-V": 360.7, "PBE0-D3(BJ)": 355.0, "r²SCAN-D4": 345.8, "ωB97M(2)": 368.3, "CCSD(T)": 366.9}, "agreement": "The 5 values agree on its sign. They span 22 kJ/mol, or 6% of ωB97M-V's.", "its_parts_kJ_per_mol": {"ωB97M-V electronic energy": 375.4, "spin–orbit shift": 0.0, "PBE0-D3(BJ) zero-point energy": -12.8, "heating to 298 K": -1.9}, "PBE0-D3(BJ)_entropy_at_298_K_J_per_mol_K": -16, "ωB97M-V_Gibbs_energy_at_1_bar_kJ_per_mol": {"298 K": 365, "500 K": 368, "700 K": 370}, "D3(BJ)_dispersion's_part_of_PBE0's_value_kJ_per_mol": -2.2}, "saddle_in_PBE0-D3(BJ)": {"imaginary_wavenumber_cm⁻¹": 846, "breaking": [{"bond": "C–H", "length_Å": 1.806, "order": 0.22}, {"bond": "Ge–C", "length_Å": 2.072, "order": 0.58}], "forming": [{"bond": "Ge–H", "length_Å": 1.622, "order": 0.61}], "moving_hydrogen's_intrinsic_charge_e": -0.04, "centre's_intrinsic_charge_e": 0.92, "atoms_Å": "Ge 0.000 0.000 0.000; C 1.032 -1.867 -0.831; C 0.586 -0.910 -1.767; H 0.613 -1.260 0.818; H 0.425 -2.735 -0.603; H 2.064 -1.873 -0.503; H -0.318 -1.122 -2.323; H 1.322 -0.260 -2.222; Cl -1.936 -1.120 0.123; Cl -1.005 1.920 -0.074; Cl 1.999 0.946 0.355"}}, "rates": {"method": "Transition-state theory for this one path, with no tunnelling or recrossing. It's capped where the step or its reverse would outrun the collisions of hard spheres 5 Å across. It's the forward rate alone, in the high-pressure limit, so a small molecule at a reactor's pressure can be far slower, and a surface far faster. The rates aren't checked against measurements, and an error of 10 kJ/mol changes one 8-fold at 300 °C. The methods share their entropies, whose error can be tenfold too, and isn't in the spread.", "200 °C": {"log10_of_the_rate_per_s": {"ωB97M-V": -27.6, "PBE0-D3(BJ)": -27.0, "r²SCAN-D4": -25.9, "ωB97M(2)": -28.4, "CCSD(T)": -28.3}, "spread_across_methods_in_powers_of_ten": 2.5, "in_ωB97M-V": {"set_by": "the saddle", "ΔH_kJ_per_mol": 360, "log10_of_the_prefactor_of_exp(−ΔH/RT)_per_s": 12.2}}, "300 °C": {"log10_of_the_rate_per_s": {"ωB97M-V": -20.5, "PBE0-D3(BJ)": -20.0, "r²SCAN-D4": -19.2, "ωB97M(2)": -21.2, "CCSD(T)": -21.1}, "spread_across_methods_in_powers_of_ten": 2.0, "in_ωB97M-V": {"set_by": "the saddle", "ΔH_kJ_per_mol": 360, "log10_of_the_prefactor_of_exp(−ΔH/RT)_per_s": 12.3}}, "400 °C": {"log10_of_the_rate_per_s": {"ωB97M-V": -15.5, "PBE0-D3(BJ)": -15.1, "r²SCAN-D4": -14.4, "ωB97M(2)": -16.1, "CCSD(T)": -16.0}, "spread_across_methods_in_powers_of_ten": 1.7, "in_ωB97M-V": {"set_by": "the saddle", "ΔH_kJ_per_mol": 360, "log10_of_the_prefactor_of_exp(−ΔH/RT)_per_s": 12.4}}}, "species": [{"species": "GeEtCl3", "name": "trichloro(ethyl)germane", "formula": "C2H5Cl3Ge", "spin": "singlet", "starts_relaxed": {"by the learned potential": 16, "by DFT, until clearly higher": 1}, "in_PBE0-D3(BJ)": {"bonds_to_the_centre": [{"ligand": "Et", "count": 1, "distances_Å": {"Ge–C": 1.931}, "bond_order": 0.88, "relaxed_force_constant_N_per_m": 261, "ligand's_intrinsic_charge_e": -0.14}, {"ligand": "Cl", "count": 3, "distances_Å": {"Ge–Cl": 2.137}, "bond_order": 0.88, "relaxed_force_constant_N_per_m": 250, "ligand's_intrinsic_charge_e": -0.3}], "angles_degrees": {"C–Ge–Cl": [111, 112], "Cl–Ge–Cl": [107, 108]}, "centre's_charge_e": {"intrinsic": 1.03, "Bader": 1.84}, "dipole_moment_D": 3.05, "highest_filled_level_eV": -8.92, "orbital_gap_eV": 7.58, "zero_point_energy_kJ_per_mol": 183.9, "entropy_at_298_K_J_per_mol_K": 403, "strongest_harmonic_infrared_bands_[cm⁻¹,km/mol]": [[399, 22], [432, 175], [599, 18], [717, 21], [3055, 16]], "atoms_Å": "Ge 0.000 0.000 0.000; C 1.559 -2.328 -0.651; C 0.917 -1.108 -1.288; H 2.299 -2.044 0.099; H 0.816 -2.963 -0.166; H 2.066 -2.926 -1.410; H 0.167 -1.376 -2.035; H 1.650 -0.457 -1.769; Cl -1.551 -1.084 0.993; Cl -0.894 1.708 -0.916; Cl 1.338 0.705 1.510"}}, {"species": "GeHCl3", "name": "trichlorogermane", "formula": "HCl3Ge", "spin": "singlet", "starts_relaxed": {"by the learned potential": 16, "by DFT, until clearly higher": 3}, "in_PBE0-D3(BJ)": {"bonds_to_the_centre": [{"ligand": "H", "count": 1, "distances_Å": {"Ge–H": 1.516}, "bond_order": 0.87, "relaxed_force_constant_N_per_m": 286, "ligand's_intrinsic_charge_e": -0.07}, {"ligand": "Cl", "count": 3, "distances_Å": {"Ge–Cl": 2.123}, "bond_order": 0.9, "relaxed_force_constant_N_per_m": 267, "ligand's_intrinsic_charge_e": -0.28}], "angles_degrees": {"Cl–Ge–Cl": [108], "Cl–Ge–H": [110, 111]}, "centre's_charge_e": {"intrinsic": 0.92, "Bader": 1.84}, "dipole_moment_D": 1.48, "highest_filled_level_eV": -9.39, "orbital_gap_eV": 7.68, "zero_point_energy_kJ_per_mol": 32.2, "entropy_at_298_K_J_per_mol_K": 329, "strongest_harmonic_infrared_bands_[cm⁻¹,km/mol]": [[178, 7], [416, 12], [444, 189], [702, 101], [2209, 36]], "atoms_Å": "Ge 0.000 0.000 0.000; H 1.104 -0.833 -0.620; Cl 0.609 2.025 0.188; Cl -0.490 -0.735 1.931; Cl -1.747 -0.065 -1.206"}}, {"species": "C2H4", "name": "ethylene", "formula": "C2H4", "smiles": "C=C", "spin": "singlet"}], "run_times": ["search over shapes, conformers and spins, with the learned potential OrbMol-v2, 3 runs (5 to 11 atoms): 14 to 33 s each on 4 vCPUs (AMD EPYC).", "PBE0-D3(BJ) relaxations and vibrations, in the DFT code, 3 runs (5 to 11 atoms): 10 to 222 s each on 4 vCPUs (AMD EPYC).", "single points in four functionals, with PBE0's charges and bond orders, in the DFT code, 4 runs (5 to 11 atoms): 17 to 123 s each on 4 vCPUs (AMD EPYC).", "CCSD(T) in a triple-zeta basis, and MP2 in a quadruple-zeta one, in the DFT code, 2 runs (11 atoms): 68 to 80 s each on 16 vCPUs (AMD EPYC).", "CCSD(T) in a triple-zeta basis, and MP2 in a quadruple-zeta one, in the DFT code (5 atoms): 20 s on 8 vCPUs (AMD EPYC).", "CCSD(T) in a triple-zeta basis, and MP2 in a quadruple-zeta one, in the DFT code (6 atoms): 5 s on 4 vCPUs (AMD EPYC).", "search for the saddle point, with the learned potential OrbMol-v2 (11 atoms): 138 s on 4 vCPUs (AMD EPYC).", "PBE0-D3(BJ) saddle search and vibrations, in the DFT code (11 atoms): 501 s on 4 vCPUs (AMD EPYC)."]}